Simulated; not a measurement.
{"material": "amorphous Be₀.₉Ti₀.₁O₁.₁ on 4H-SiC", "family": "amorphous insulators on GaN and silicon carbide", "design": {"channel": "4H-SiC", "host": "Be", "guest": "Ti", "share": 0.1, "nitrogen": 0}, "what": "one cell of amorphous Be₀.₉Ti₀.₁O₁.₁", "formula": "Be61Ti7O75", "method": "Quenched from the melt with the learned potential PET-MAD, which also gave the vibrations, and relaxed with its cell in r²SCAN (our DFT code). The gap with vibrations is from one snapshot, so its difference from the gap at rest is noisy. A gap is at Γ. It passes over one filled level for every 20 anions, and up to as many empty ones that are spread over fewer than ten atoms. The optical permittivity is from r²SCAN in VASP.", "check_against_measurements": {"summary": "Barriers for holes were compared with 18 photoemission values from three groups, mostly of simple oxides on GaN. A change of insulator within one group's values was 0.63 eV off, against 1.03 eV for predicting no change, but among the metal oxides alone it was hardly better than predicting no change. Barriers for electrons failed the same check (1.6 eV off, no better than no change), and oxynitrides, the interface's own dipole and the other properties are unchecked.", "properties": {"barrier for holes": {"bar": "missed, with an error in a change of 0.63 eV, where 0.5 was allowed and predicting no change gives 1.03", "least_change_taken_as_resolved": "0.65 eV"}}, "failed": {"barrier for electrons": "an error in a change of 1.63 eV, against a bar of 0.50 and 1.60 for predicting no change"}}, "known_limit": "Against 12 measured cases on GaN and SiC, ten of this method's conduction edges were within about 0.8 eV, as often high as low. MgO's was about 3 eV too low, and that of an oxide of Al and Ti 1.5 eV too high. So a change in the barrier for electrons between insulators was no better than predicting none.", "caveats": ["By our own rule, a cell is partly crystallised if its cations' strongest Bragg peak is over half a perfect crystal's. Glassy ones have 0.15 to 0.4 of it, and some lie between.", "The hybrid's gaps of these glasses can miss those of real films by about 2 eV either way. Silica's is 9.9 eV against a measured 8.9 (Afanas'ev and Stesmans, 2000), and MgO's barriers on GaN are 2.3 eV for holes and 0.1 for electrons, against a measured 1.2 and 2.8 (Supardan and colleagues, 2019)."], "quench_ps": 15.0, "partly_crystallised": false, "density_g_cm3": 2.579, "optical_permittivity_zz": 3.04, "gap_ev": {"r2scan": 3.42, "hse06": 4.749, "dielectric_dependent_pbe0": 6.36, "dielectric_dependent_pbe0_with_vibrations": 6.084}, "cations": {"Be": {"anions_around": 3.525, "median_bond_angstrom": 1.601}, "Ti": {"anions_around": 5.143, "median_bond_angstrom": 1.9}}, "largest_force_left_ev_angstrom": 0.034, "structure_from_learned_potential": {"lattice_angstrom": [[11.044, 0.0, 0.0], [0.0, 11.044, 0.0], [0.0, 0.0, 11.044]], "sites_fractional": [["O", 0.0689, 0.5351, 0.5578], ["O", 0.1579, 0.3881, 0.6854], ["O", 0.0794, 0.9387, 0.6708], ["Be", 0.5875, 0.0399, 0.5219], ["O", 0.0, 0.0368, 0.2262], ["O", 0.0838, 0.8417, 0.1449], ["Be", 0.7612, 0.9112, 0.4545], ["O", 0.047, 0.0284, 0.9003], ["O", 0.618, 0.7136, 0.6304], ["Be", 0.552, 0.7304, 0.7698], ["O", 0.8234, 0.0537, 0.9901], ["O", 0.1792, 0.6137, 0.1557], ["O", 0.2639, 0.0162, 0.1842], ["Be", 0.0116, 0.9905, 0.3866], ["O", 0.2099, 0.6751, 0.3914], ["O", 0.0403, 0.7531, 0.5139], ["Be", 0.9945, 0.7426, 0.8589], ["Be", 0.6532, 0.0766, 0.3116], ["Be", 0.1006, 0.5851, 0.429], ["O", 0.3378, 0.2247, 0.6789], ["O", 0.89, 0.9047, 0.3797], ["Be", 0.1369, 0.7915, 0.4246], ["Be", 0.0271, 0.5666, 0.2055], ["Be", 0.7958, 0.0175, 0.6769], ["Be", 0.2995, 0.4152, 0.4495], ["O", 0.985, 0.4719, 0.1046], ["O", 0.2774, 0.459, 0.3132], ["O", 0.4029, 0.7453, 0.5407], ["Be", 0.5794, 0.952, 0.7351], ["Be", 0.3784, 0.1572, 0.5671], ["Be", 0.1874, 0.753, 0.1136], ["O", 0.6712, 0.6264, 0.2799], ["Be", 0.2809, 0.3638, 0.9422], ["O", 0.1041, 0.1687, 0.7081], ["Be", 0.1392, 0.9536, 0.2217], ["Be", 0.8385, 0.3867, 0.5674], ["Ti", 0.6836, 0.6484, 0.4485], ["Be", 0.3567, 0.6503, 0.6401], ["O", 0.5453, 0.9384, 0.6028], ["Be", 0.6966, 0.5024, 0.9534], ["Be", 0.8572, 0.4279, 0.0766], ["O", 0.1423, 0.4168, 0.9742], ["O", 0.8263, 0.6433, 0.544], ["Be", 0.8196, 0.3388, 0.8407], ["O", 0.478, 0.2314, 0.8781], ["O", 0.3138, 0.8084, 0.0789], ["Be", 0.3776, 0.1476, 0.928], ["Be", 0.0791, 0.3878, 0.5663], ["Be", 0.5301, 0.2596, 0.4724], ["O", 0.1269, 0.809, 0.8597], ["Ti", 0.7434, 0.783, 0.9807], ["O", 0.4812, 0.617, 0.0835], ["O", 0.909, 0.2446, 0.3216], ["O", 0.6301, 0.9102, 0.0172], ["Be", 0.6528, 0.4229, 0.7202], ["O", 0.126, 0.9104, 0.3589], ["Be", 0.2082, 0.2629, 0.6984], ["Be", 0.2304, 0.5255, 0.0445], ["O", 0.7958, 0.4238, 0.4363], ["O", 0.2453, 0.217, 0.9222], ["O", 0.0457, 0.5036, 0.3302], ["Be", 0.3278, 0.5705, 0.8246], ["O", 0.6136, 0.2925, 0.3679], ["Ti", 0.9344, 0.8334, 0.2319], ["Ti", 0.0739, 0.1934, 0.8996], ["Be", 0.1693, 0.6749, 0.8582], ["Be", 0.2904, 0.3562, 0.198], ["Be", 0.377, 0.6916, 0.0343], ["Be", 0.3271, 0.9466, 0.0752], ["O", 0.7799, 0.3876, 0.6907], ["O", 0.7988, 0.8934, 0.6063], ["O", 0.7392, 0.0909, 0.1967], ["Be", 0.1724, 0.1835, 0.4557], ["Be", 0.027, 0.8195, 0.6334], ["Be", 0.3564, 0.6937, 0.4229], ["Be", 0.924, 0.9694, 0.9414], ["Be", 0.5187, 0.6058, 0.2284], ["O", 0.9129, 0.6683, 0.2254], ["Be", 0.9625, 0.226, 0.691], ["Be", 0.6593, 0.4133, 0.4223], ["O", 0.4046, 0.0181, 0.9817], ["O", 0.1533, 0.316, 0.2047], ["O", 0.6962, 0.0259, 0.7759], ["Be", 0.4723, 0.4722, 0.0846], ["O", 0.5129, 0.0494, 0.2937], ["O", 0.7391, 0.6308, 0.0497], ["O", 0.0476, 0.1078, 0.4701], ["O", 0.5839, 0.5152, 0.4852], ["O", 0.6256, 0.4971, 0.8333], ["O", 0.1662, 0.3265, 0.456], ["Be", 0.5108, 0.9299, 0.9412], ["O", 0.515, 0.1522, 0.5471], ["O", 0.5092, 0.8631, 0.8191], ["Be", 0.742, 0.1107, 0.8805], ["O", 0.328, 0.517, 0.559], ["Be", 0.1413, 0.3966, 0.3203], ["Be", 0.0362, 0.0641, 0.6287], ["O", 0.4476, 0.6285, 0.7594], ["Be", 0.4819, 0.3463, 0.3116], ["Be", 0.4645, 0.455, 0.5524], ["O", 0.3354, 0.4208, 0.0731], ["O", 0.6987, 0.0388, 0.4381], ["O", 0.2307, 0.626, 0.7297], ["Be", 0.4934, 0.495, 0.7873], ["O", 0.8287, 0.4419, 0.9428], ["O", 0.4252, 0.3498, 0.4542], ["O", 0.0405, 0.6182, 0.9032], ["O", 0.4089, 0.6548, 0.3029], ["O", 0.2965, 0.1205, 0.4504], ["Be", 0.6418, 0.4004, 0.1613], ["Be", 0.8378, 0.367, 0.3156], ["O", 0.7792, 0.3914, 0.1881], ["Be", 0.7741, 0.6396, 0.1883], ["O", 0.9946, 0.2313, 0.0545], ["O", 0.5967, 0.3992, 0.0288], ["O", 0.7161, 0.2452, 0.8841], ["O", 0.3899, 0.2562, 0.2403], ["Be", 0.9576, 0.2165, 0.4522], ["O", 0.5268, 0.4518, 0.2268], ["O", 0.8071, 0.8655, 0.1383], ["O", 0.2817, 0.6231, 0.9485], ["Be", 0.1049, 0.9302, 0.8078], ["Be", 0.2756, 0.5985, 0.2765], ["Ti", 0.7784, 0.7471, 0.6768], ["O", 0.9496, 0.2764, 0.8233], ["O", 0.8991, 0.1025, 0.6578], ["Be", 0.0211, 0.5, 0.9619], ["O", 0.6974, 0.7322, 0.8305], ["O", 0.9514, 0.7232, 0.712], ["O", 0.9564, 0.3074, 0.5625], ["Ti", 0.3654, 0.1019, 0.2909], ["Be", 0.9734, 0.6437, 0.5822], ["Be", 0.0765, 0.3512, 0.0957], ["Be", 0.5352, 0.8092, 0.5489], ["Be", 0.4254, 0.3058, 0.7604], ["Be", 0.7331, 0.9888, 0.0909], ["O", 0.3647, 0.4292, 0.836], ["O", 0.6487, 0.8064, 0.4348], ["O", 0.519, 0.3946, 0.6752], ["Ti", 0.8998, 0.1517, 0.1765], ["Be", 0.5938, 0.2921, 0.93], ["O", 0.8939, 0.8343, 0.9173], ["Be", 0.1964, 0.5172, 0.6468]]}, "structure_after_r2scan": {"lattice_angstrom": [[10.858, -0.227, -0.028], [-0.227, 11.183, -0.024], [-0.028, -0.024, 11.06]], "sites_fractional": [["O", 0.0625, 0.5333, 0.5563], ["O", 0.1553, 0.3877, 0.6812], ["O", 0.0823, 0.9402, 0.6751], ["Be", 0.5872, 0.0469, 0.5217], ["O", 0.0051, 0.0343, 0.2231], ["O", 0.0865, 0.8398, 0.1419], ["Be", 0.7582, 0.915, 0.4545], ["O", 0.0502, 0.0256, 0.9023], ["O", 0.616, 0.7204, 0.6275], ["Be", 0.5497, 0.7352, 0.7684], ["O", 0.824, 0.0465, 0.9905], ["O", 0.1816, 0.6146, 0.1545], ["O", 0.266, 0.0164, 0.1802], ["Be", 0.0119, 0.9865, 0.3899], ["O", 0.2072, 0.6735, 0.389], ["O", 0.0447, 0.754, 0.5182], ["Be", 0.9952, 0.7406, 0.8609], ["Be", 0.6548, 0.0705, 0.3112], ["Be", 0.0985, 0.579, 0.4275], ["O", 0.3366, 0.2285, 0.6761], ["O", 0.8869, 0.9034, 0.38], ["Be", 0.1384, 0.7894, 0.4236], ["Be", 0.0304, 0.565, 0.2049], ["Be", 0.7915, 0.0151, 0.6808], ["Be", 0.298, 0.4158, 0.4475], ["O", 0.9868, 0.4702, 0.1062], ["O", 0.2782, 0.4598, 0.3115], ["O", 0.3999, 0.7471, 0.5424], ["Be", 0.5722, 0.955, 0.7339], ["Be", 0.3776, 0.1629, 0.5644], ["Be", 0.1901, 0.753, 0.1127], ["O", 0.675, 0.6334, 0.2805], ["Be", 0.2795, 0.3653, 0.9425], ["O", 0.1039, 0.169, 0.7117], ["Be", 0.1395, 0.9534, 0.2188], ["Be", 0.839, 0.3791, 0.5701], ["Ti", 0.6785, 0.6589, 0.4491], ["Be", 0.3574, 0.6492, 0.6396], ["O", 0.5426, 0.9445, 0.6006], ["Be", 0.7052, 0.5033, 0.9543], ["Be", 0.8583, 0.4203, 0.08], ["O", 0.1377, 0.4157, 0.9696], ["O", 0.8223, 0.6496, 0.5421], ["Be", 0.8216, 0.3341, 0.8428], ["O", 0.4773, 0.2357, 0.8765], ["O", 0.3204, 0.8097, 0.0789], ["Be", 0.3774, 0.1484, 0.927], ["Be", 0.0753, 0.3849, 0.5628], ["Be", 0.5304, 0.2646, 0.4696], ["O", 0.1316, 0.8084, 0.8585], ["Ti", 0.7404, 0.7786, 0.9838], ["O", 0.4852, 0.621, 0.0841], ["O", 0.9066, 0.2393, 0.3227], ["O", 0.6253, 0.9013, 0.019], ["Be", 0.6568, 0.4251, 0.7215], ["O", 0.1222, 0.9054, 0.3552], ["Be", 0.207, 0.2667, 0.6966], ["Be", 0.2278, 0.5262, 0.0408], ["O", 0.8019, 0.4199, 0.4408], ["O", 0.2457, 0.2179, 0.9258], ["O", 0.0441, 0.4978, 0.3279], ["Be", 0.3283, 0.5694, 0.8241], ["O", 0.6121, 0.3023, 0.3651], ["Ti", 0.9383, 0.8313, 0.2336], ["Ti", 0.073, 0.1911, 0.9004], ["Be", 0.1699, 0.6747, 0.8575], ["Be", 0.2898, 0.3586, 0.1955], ["Be", 0.3811, 0.6936, 0.0349], ["Be", 0.3309, 0.9473, 0.0743], ["O", 0.7816, 0.3818, 0.6945], ["O", 0.7971, 0.8933, 0.6097], ["O", 0.7395, 0.0805, 0.1966], ["Be", 0.1696, 0.1855, 0.4528], ["Be", 0.0347, 0.818, 0.6378], ["Be", 0.3555, 0.6915, 0.4246], ["Be", 0.925, 0.965, 0.9437], ["Be", 0.5216, 0.6102, 0.2289], ["O", 0.9197, 0.6672, 0.2265], ["Be", 0.962, 0.222, 0.6922], ["Be", 0.6641, 0.4208, 0.4225], ["O", 0.406, 0.0197, 0.9775], ["O", 0.1502, 0.3153, 0.2013], ["O", 0.6918, 0.028, 0.7787], ["Be", 0.4742, 0.4773, 0.0836], ["O", 0.5113, 0.054, 0.2947], ["O", 0.7444, 0.6256, 0.0483], ["O", 0.0452, 0.105, 0.4694], ["O", 0.5864, 0.5181, 0.4844], ["O", 0.6335, 0.5002, 0.8337], ["O", 0.1624, 0.3264, 0.4527], ["Be", 0.5081, 0.9274, 0.9389], ["O", 0.5166, 0.158, 0.5446], ["O", 0.5033, 0.8629, 0.8158], ["Be", 0.7424, 0.1091, 0.8857], ["O", 0.3281, 0.5189, 0.5559], ["Be", 0.1383, 0.3943, 0.3167], ["Be", 0.0358, 0.0614, 0.6348], ["O", 0.4506, 0.6269, 0.7585], ["Be", 0.4806, 0.3529, 0.3119], ["Be", 0.4655, 0.4566, 0.5526], ["O", 0.3341, 0.4248, 0.0719], ["O", 0.7016, 0.043, 0.4395], ["O", 0.2299, 0.6237, 0.7294], ["Be", 0.498, 0.498, 0.7874], ["O", 0.8397, 0.4408, 0.9429], ["O", 0.4231, 0.351, 0.4549], ["O", 0.0381, 0.6178, 0.9051], ["O", 0.4127, 0.6566, 0.3059], ["O", 0.2942, 0.1251, 0.4467], ["Be", 0.6406, 0.4019, 0.1635], ["Be", 0.8397, 0.3623, 0.3192], ["O", 0.7787, 0.3908, 0.1921], ["Be", 0.7793, 0.6371, 0.1878], ["O", 0.9885, 0.2304, 0.0532], ["O", 0.5988, 0.4018, 0.0296], ["O", 0.7177, 0.2416, 0.8966], ["O", 0.3886, 0.2606, 0.2377], ["Be", 0.9512, 0.2077, 0.4537], ["O", 0.5271, 0.4574, 0.2261], ["O", 0.8084, 0.8594, 0.1378], ["O", 0.2838, 0.6243, 0.9469], ["Be", 0.1103, 0.93, 0.8117], ["Be", 0.2768, 0.598, 0.2751], ["Ti", 0.7783, 0.7499, 0.6805], ["O", 0.9478, 0.2702, 0.8239], ["O", 0.8983, 0.0979, 0.6592], ["Be", 0.0068, 0.4972, 0.9575], ["O", 0.6915, 0.7347, 0.8314], ["O", 0.9519, 0.7216, 0.7129], ["O", 0.9531, 0.2987, 0.5635], ["Ti", 0.3644, 0.1074, 0.2888], ["Be", 0.9714, 0.6446, 0.5816], ["Be", 0.0741, 0.3528, 0.0922], ["Be", 0.5333, 0.816, 0.5466], ["Be", 0.4253, 0.3093, 0.7607], ["Be", 0.7327, 0.9803, 0.0914], ["O", 0.3644, 0.4304, 0.8363], ["O", 0.6411, 0.8142, 0.4324], ["O", 0.5199, 0.3994, 0.6755], ["Ti", 0.9031, 0.1461, 0.1775], ["Be", 0.595, 0.2916, 0.935], ["O", 0.8943, 0.8306, 0.9177], ["Be", 0.1928, 0.517, 0.6453]]}, "run_times": ["r²SCAN and HSE06 on the channel's crystal in our DFT code (8 atoms): 8 s on 16 vCPUs (Intel Xeon).", "melt, quench and vibrations of the glass with PET-MAD, 6 runs (143 atoms): 4,485 to 5,767 s each on 4 vCPUs (AMD EPYC).", "r²SCAN relaxation of the glass in our DFT code, 6 runs (143 atoms): 129 to 551 s each on 16 vCPUs (AMD EPYC, Intel Xeon).", "levels of the glass in our DFT code, once with HSE06 and twice with dielectric-dependent PBE0, 6 runs (143 atoms): 207 to 788 s each on 16 vCPUs (AMD EPYC, Intel Xeon).", "melt and quench of the insulator on the channel with PET-MAD, 10 runs (312 atoms): 1,276 to 2,235 s each on 16 vCPUs (AMD EPYC, Intel Xeon).", "r²SCAN relaxation of the stack in our DFT code, 10 runs (408 atoms): 140 to 283 s each on 16 vCPUs (AMD EPYC, Intel Xeon)."]}